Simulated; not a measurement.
{"formula": "TlVCl4", "space_group": "I4_1/amd", "property": "refractive index and optical absorption", "method": {"name": "r²SCAN+U+rVV10 by independent particles, moved to HSE06's gap, without excitons, local fields, phonons or spin–orbit coupling", "program": "dft", "known_error": "We have no test on magnets, and in our tests on 54 other crystals with direct gaps over 1.2 eV, it missed the refractive index measured below the gap by 3% on average."}, "notes": ["In a magnet one shift for all transitions is crude, and those within an ion's own shell, which colour many such crystals, are missing. If p, d or f levels of Tl form a band edge, spin–orbit coupling mixes them, which can brighten a weak or forbidden transition, though not one that parity forbids, and can shrink the spread between polarisations.", "Spin–orbit coupling, which is left out, narrows the band gap by an estimated 0.07 eV, and may move the onsets by as much.", "The onsets share the error of HSE06's gap. In our tests on 44 magnetic insulators of 3d metals, HSE06 missed the measured gap, mostly an edge of absorption, by 0.7 eV on average, and was usually too wide.", "The remaining notes are on the crystal's structure and ground state.", "In our tests on five chlorides and bromides, the gap in r²SCAN with a U was up to 1.5 eV too narrow.", "r²SCAN+U+rVV10 can choose the wrong magnetic order, or give one to a crystal that really has none."], "caution": "The crystal's structure or ground state is in some doubt; see the notes after the results.", "structure": {"origin_choice": 2, "cell": {"a": 9.773, "c": 8.25}, "sites": [["Tl", "4a", 0, 0.75, 0.125], ["V", "4b", 0, 0.25, 0.375], ["Cl", "16h", 0, 0.0687, 0.2096]], "relaxed_in": "r²SCAN+U+rVV10 (U = 1 eV on V)", "starting_structure": "a calculated one from the Alexandria database"}, "values": {"refractive_index_at_long_wavelengths": 1.78, "electronic_permittivity": 3.16, "refractive_index_at_589_nm": 1.83, "refractive_index_at_589_nm_by_polarisation": {"across c": 1.81, "along c": 1.86}, "birefringence_at_long_wavelengths": 0.046, "birefringence_at_589_nm": 0.053, "abbe_number": 20, "onset_of_direct_absorption_at_1_per_μm_eV": 3.3, "onset_above_band_gap_eV": 0.08, "onset_of_direct_absorption_at_10_per_μm_eV": 4.81, "direct_absorption_at_589_nm_per_μm": 0, "efficiency_of_an_ideal_solar_cell_0.5_μm_thick_by_direct_absorption_percent": 2.1}, "ground_state": {"method": "r²SCAN+U+rVV10", "program": "dft", "energy_above_hull_meV_per_atom": 122, "magnetic_order": "antiferromagnetic", "kind_of_order_is_decided_in_this_method": false}, "notes_on_the_results": {"notes": ["Every transition is moved up by 1.18 eV, which makes the least direct gap 3.29 eV, as in HSE06. The band gap in HSE06 is 3.23 eV, and without phonons nothing is absorbed between the two.", "The transition across r²SCAN+U+rVV10's least direct gap, at Γ, is weak: its Kane energy 2|p|²/m is 0.14 eV, as a mean over polarisations (0.00 across c and 0.41 along c). No transition at that point up to 3.0 eV higher has a mean Kane energy of 1 eV.", "Some polarisation reaches 1 per μm at 3.29 eV, and at 3.37 eV all of them do, a spread of 0.08 eV. By axis, it is first reached at 3.37 eV across c and 3.29 eV along c.", "Up to 10 eV, the mean ε₂, smoothed by 0.1 eV, has 5 peaks, of which the lowest in energy and the most prominent are 0.79 at 3.6 eV, 3.5 at 6.5 eV, 5.1 at 7.7 eV and 4.3 at 8.4 eV.", "The remaining notes are on the crystal's structure and ground state.", "The magnetic order is undecided, since the lowest states are too close to rank with confidence.", "The gap depends on the order: in r²SCAN+U+rVV10 and on the same k-points, another state, with a net moment of 2.0 μB per formula unit, has a gap that is 0.25 eV narrower."]}, "run_times": {"this_property": ["HSE06 single point with band energies (12 atoms, 3×3×3 k-mesh, bands at 5 k-points, spin-polarised): 83 s on 16 vCPUs (Intel Xeon).", "r²SCAN+U+rVV10 single point with independent-particle optics (12 atoms, 5×5×5 k-mesh, 133 bands, k·p interpolation between the k-points, spin-polarised): 69 s on 16 vCPUs (Intel Xeon).", "r²SCAN+U+rVV10 single point with independent-particle optics (12 atoms, 5×5×5 k-mesh, 1 k-point for the optics, 34 empty bands, spin-polarised): 57 s on 16 vCPUs (Intel Xeon).", "Together these used 56 vCPU-minutes."]}}